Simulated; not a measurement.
{"title": "Dissociative adsorption, on bare GaAs(110): WF₆ dissociates at its bond to F", "sort": "dissociative adsorption", "process": "Steps of this sort occur in chemical vapour and atomic layer deposition. These molecules and this surface are one of many combinations that were calculated for comparison, and need not be a working process.", "equation": "WF₆ → WF₅* + F*", "notation": "A star marks what is bound to the surface.", "surface": "bare GaAs(110)", "molecules": ["WF₆, tungsten hexafluoride"], "series": [{"series": "on several surfaces: WF₆ dissociates at its bond to F", "what_changes": "the surface", "here": "bare GaAs(110)"}], "method": {"slab": "The slab was cut from the bulk crystal, with 5 atomic layers and a bare, relaxed back. The lowest 2 are held. The cell has r²SCAN+rVV10's own lattice constants. For this record DFT relaxed all but the 24 held atoms of the slab's 60 (Ga₃₀As₃₀), in a periodic cell of 11.98 by 11.30 Å at 90° (1.35 nm²) that is 27.5 Å high.", "dft": "Plane-wave PAW DFT in our DFT code, with a cutoff of 570 eV (around which the plane waves fade out), a 2×2 mesh of k-points shifted from Γ by 0.5 and 0.5 of a step, Gaussian smearing of 0.01 eV and a dipole correction. Each gas is one molecule in a box, at the same cutoff. Structures were converged on r²SCAN+rVV10's own forces, to 0.03 eV/Å unless a doubt says otherwise, by our optimiser, in which a learned potential only chooses the next point. Each energy is then a single point with a search for lower electronic states, magnetic ones included. The values in HSE06-D3(BJ), rev-vdW-DF2 and RPBE are such single points on r²SCAN+rVV10's structures, and not those methods' own minima or saddles. RPBE has no dispersion term, so can put a state that dispersion binds, as it does a large adsorbed molecule, far too high.", "search": "Paths were searched with the potential PET-MAD (PET-MAD-S 1.6, learned from r²SCAN without spin), with D3(BJ) added. From 4 choices of reacting atoms it relaxed 220 poses with the bonds half made, tried to climb from 33 of them to saddles, and drove the bonds from 20 other starts, and found 15 paths, repeats included. The choices were of these sorts: with the molecule's W brought to an As atom bonded to three Ga, and its F to a Ga atom bonded to three As, across the bond between those; with the molecule's W brought to an As atom bonded to four Ga, and its F to a Ga atom bonded to three As, across the bond between those. A second learned potential made 150 further searches for saddles and relaxed 200 poses of the adsorbed gas. The path that is given began as the second potential's proposal. 7 of the lowest paths were then tried in DFT. The record gives one that runs downhill from the gas if there is one, and otherwise the lowest, preferring those without side reactions. Each saddle has a negative curvature in DFT, and was followed down on both sides. A lower path, or another reaction altogether, may exist. Any barrier between the gas and the path's start wasn't searched for in DFT.", "zero_point_terms": "They are harmonic, from the vibrations of 13 atoms at and around the reacting bonds, with all the others held. Each is for r²SCAN+rVV10's own states, and needn't suit a method whose value is between others.", "warnings": "The optimiser's points go through the program's interface for dynamics, which can warn of a trajectory's energy whenever the search jumps to an unrelated structure. A real change of electronic state at a given structure shows against its single point, and is then listed as a doubt."}, "known_errors": ["This sort of step missed our check against measurements. Against 2 measured activation energies of water's and methanol's sticking on Si(001), with zero-point terms added, r²SCAN+rVV10 was off by 0.45 eV on average (123% of their mean size), and too low in each. On the same structures the error was 0.27 eV (74%) in HSE06-D3(BJ), 0.33 eV (92%) in rev-vdW-DF2, 0.15 eV (40%) in RPBE. An apparent activation energy of sticking is only a rough measure of the saddle's energy from the gas. No precursor was checked.", "In 97 random steps of this kind, searched with one potential, a second search with twice the tries found a path more than 0.1 eV lower, or one with no barrier, in 16, where barriers averaged 0.9 eV. Three slower ones hadn't ended, and neither search can find a mechanism that wasn't among its routes.", "On our structures, mostly of non-metals, VASP's single points repeated 133 of r²SCAN+rVV10's barriers to 0.008 eV on average (1% of their mean size), and 159 reaction energies to 0.012 eV (1%). A finer k-mesh moved such values by under 0.01 eV on average (under 1%), and by 0.17 eV at most.", "Energies are electronic ones, extrapolated to no smearing, with no zero-point, thermal or entropy terms and no spin–orbit coupling. They hold for this slab and coverage, and the slab's size wasn't varied for this case."], "reacting_bonds": {"site_and_mechanism": "with the molecule's W brought to an As atom bonded to three Ga, and its F to a Ga atom bonded to three As, across the bond between those", "bonds_to_form": ["W61–As60", "F62–Ga50"], "bonds_to_break": ["W61–F62"], "bonds_free_to_break_or_stay": ["As60–Ga50"]}, "outcome": "One saddle was found on the path.", "values": [{"quantity": "barrier", "definition": "The energy of the saddle less that of the adsorbed complex. The path itself starts 0.07 eV above the latter, and no barrier between those two was calculated. In RPBE, another of the path's saddles or minima gives a larger value, which is the one given.", "eV": {"r²SCAN+rVV10": 0.69, "HSE06-D3(BJ)": 0.55, "rev-vdW-DF2": 0.73, "RPBE": 0.56}, "agreement": "The slab's 3 methods with dispersion span 0.18 eV, or 26% of r²SCAN+rVV10's value.", "zero_point_term_to_add_eV": {"r²SCAN+rVV10": -0.01}}, {"quantity": "saddle's energy from the gas", "definition": "The energy of the saddle less that of the reactants apart. It's negative where the saddle lies below the gas's level.", "eV": {"r²SCAN+rVV10": 0.11, "HSE06-D3(BJ)": -0.06, "rev-vdW-DF2": 0.39, "RPBE": 1.16}, "agreement": "The slab's 3 methods with dispersion disagree on the sign, and span 0.45 eV, or 409% of r²SCAN+rVV10's value. RPBE, without dispersion, has the same sign as r²SCAN+rVV10.", "zero_point_term_to_add_eV": {"r²SCAN+rVV10": 0.01}}, {"quantity": "reverse barrier", "definition": "The energy of the saddle less that of the path's end.", "eV": {"r²SCAN+rVV10": 0.48, "HSE06-D3(BJ)": 0.38, "rev-vdW-DF2": 0.6, "RPBE": 0.55}, "agreement": "The slab's 3 methods with dispersion span 0.22 eV, or 46% of r²SCAN+rVV10's value.", "zero_point_term_to_add_eV": {"r²SCAN+rVV10": 0.03}}, {"quantity": "largest rise", "definition": "Each method's own largest rise from one state to a later one, between the reactants and the products, among the states that it calculated. In r²SCAN+rVV10 it's from the adsorbed complex to the saddle.", "eV": {"r²SCAN+rVV10": 0.69, "HSE06-D3(BJ)": 0.55, "rev-vdW-DF2": 0.73, "RPBE": 1.16}, "agreement": "The slab's 3 methods with dispersion span 0.18 eV, or 26% of r²SCAN+rVV10's value.", "zero_point_term_to_add_eV": {"r²SCAN+rVV10": -0.01}}, {"quantity": "adsorption energy", "definition": "The energy of the adsorbed complex less that of the reactants apart. It's negative where the gas binds, before it reacts. Places near the reacting sites were searched, and DFT also began from the lowest pose of a separate search over the whole face.", "eV": {"r²SCAN+rVV10": -0.58, "HSE06-D3(BJ)": -0.61, "rev-vdW-DF2": -0.34, "RPBE": 0.64}, "agreement": "The slab's 3 methods with dispersion agree on the sign, and span 0.27 eV, or 47% of r²SCAN+rVV10's value. RPBE, without dispersion, has the opposite sign to r²SCAN+rVV10.", "zero_point_term_to_add_eV": {"r²SCAN+rVV10": 0.02}}, {"quantity": "reaction energy", "definition": "The energy of the path's end less that of the reactants apart. It's negative where the step releases energy. The product is the minimum in which this path ends, and may not be the lowest.", "eV": {"r²SCAN+rVV10": -0.38, "HSE06-D3(BJ)": -0.44, "rev-vdW-DF2": -0.21, "RPBE": 0.61}, "agreement": "The slab's 3 methods with dispersion agree on the sign, and span 0.23 eV, or 61% of r²SCAN+rVV10's value. RPBE, without dispersion, has the opposite sign to r²SCAN+rVV10.", "zero_point_term_to_add_eV": {"r²SCAN+rVV10": -0.02}}], "rate_constants": {"about": "log₁₀ of rates in s⁻¹ over one saddle at one site, by harmonic transition-state theory. Each takes its method's energies, and r²SCAN+rVV10's quantum vibrations of the atoms that the zero-point terms cover, with those under 50 cm⁻¹ raised to that. The spread is that of the methods with dispersion. It isn't the whole error, since tunnelling, other paths, anharmonic motion and the other atoms' entropy are left out. None is given where a barrier is too low for the theory, or from a molecule that the method binds by under 3kT. They haven't been checked against measurements, and aren't rates of growth or etching.", "tables": [{"of": "From the gas over the saddle. It's for a free site and an ideal gas at 1 Torr, and holds while adsorbed molecules mostly desorb again. None is given where they would mostly fill the site.", "rates": [{"celsius": 100, "log10_per_second": {"r²SCAN+rVV10": -1.3, "HSE06-D3(BJ)": 0.9, "rev-vdW-DF2": -5.2, "RPBE": -15.6}, "spread_in_decades": 6.1}, {"celsius": 200, "log10_per_second": {"r²SCAN+rVV10": -0.8, "HSE06-D3(BJ)": 0.9, "rev-vdW-DF2": -3.9, "RPBE": -12.1}, "spread_in_decades": 4.8}, {"celsius": 300, "log10_per_second": {"r²SCAN+rVV10": -0.5, "HSE06-D3(BJ)": 0.9, "rev-vdW-DF2": -3.0, "RPBE": -9.8}, "spread_in_decades": 3.9}, {"celsius": 400, "log10_per_second": {"r²SCAN+rVV10": -0.2, "HSE06-D3(BJ)": 1.0, "rev-vdW-DF2": -2.4, "RPBE": -8.1}, "spread_in_decades": 3.4}]}, {"of": "From the adsorbed complex over the saddle. The molecule can desorb instead, so this doesn't rank gases by how readily they react. In RPBE another saddle or minimum gives a larger rise, so there the step is probably slower.", "rates": [{"celsius": 100, "log10_per_second": {"r²SCAN+rVV10": 3.4, "HSE06-D3(BJ)": 5.3, "rev-vdW-DF2": 2.9, "RPBE": null}, "spread_in_decades": 2.4}, {"celsius": 200, "log10_per_second": {"r²SCAN+rVV10": 5.4, "HSE06-D3(BJ)": 6.8, "rev-vdW-DF2": 5.0, "RPBE": null}, "spread_in_decades": 1.8}, {"celsius": 300, "log10_per_second": {"r²SCAN+rVV10": 6.7, "HSE06-D3(BJ)": 7.9, "rev-vdW-DF2": 6.3, "RPBE": null}, "spread_in_decades": 1.6}, {"celsius": 400, "log10_per_second": {"r²SCAN+rVV10": 7.6, "HSE06-D3(BJ)": 8.6, "rev-vdW-DF2": 7.3, "RPBE": null}, "spread_in_decades": 1.3}]}, {"of": "Backwards from the path's end over the saddle.", "rates": [{"celsius": 100, "log10_per_second": {"r²SCAN+rVV10": 4.4, "HSE06-D3(BJ)": 5.8, "rev-vdW-DF2": 2.8, "RPBE": 3.5}, "spread_in_decades": 3.0}, {"celsius": 200, "log10_per_second": {"r²SCAN+rVV10": 5.8, "HSE06-D3(BJ)": 6.9, "rev-vdW-DF2": 4.6, "RPBE": 5.1}, "spread_in_decades": 2.3}, {"celsius": 300, "log10_per_second": {"r²SCAN+rVV10": 6.7, "HSE06-D3(BJ)": 7.6, "rev-vdW-DF2": 5.7, "RPBE": 6.1}, "spread_in_decades": 1.9}, {"celsius": 400, "log10_per_second": {"r²SCAN+rVV10": 7.4, "HSE06-D3(BJ)": 8.1, "rev-vdW-DF2": 6.5, "RPBE": 6.8}, "spread_in_decades": 1.6}]}]}, "notes": ["Where two minima follow each other on the path, the saddle between them wasn't located. They can differ in conformation or in bonding.", "A separate search over sites and conformers found no product of this equation alone that lies more than 0.05 eV below this path's."], "states": {"about": "All of these are r²SCAN+rVV10's, unless a key names another method. An atom's number is its place in the cell, and a bonded neighbour is any atom within about 1.3 times the sum of the covalent radii, which at a saddle can be a mere contact. Energies count from the surface before the step, with any arriving gas far away. An imaginary wavenumber is from DFT's curvature along a direction that the optimiser's model gave, so its size is a lower limit. A slab's gap and edges are those of the whole thin slab at its k-points, surface states and underside included, so they aren't the material's own. Those points omit Γ, so they can overstate even the slab's gap, and serve only to compare states. Where a molecule has no bound empty level, its LUMO is a state of its box. The dipole is the whole cell's, and is positive where its positive end is on top.", "in_order": [{"state": "the surface before the step", "is": "a minimum", "lengths_Å": {"As60–Ga50": 2.42}, "bonded_neighbours_Å": {"Ga50": "As44 2.41, As60 2.42, As56 2.42", "As60": "Ga50 2.42, Ga54 2.42, Ga37 2.47"}, "bader_charges_e": {"Ga50": 0.67, "As60": -0.63}, "gap_eV": {"r²SCAN+rVV10": 1.69, "HSE06-D3(BJ)": 2.03}, "band_edges_from_the_vacuum_eV": {"r²SCAN+rVV10": {"highest_filled": -5.54, "lowest_empty": -3.85}, "HSE06-D3(BJ)": {"highest_filled": -5.7, "lowest_empty": -3.67}}, "dipole_e_Å": 0.0}, {"state": "the arriving gas", "is": "a molecule of WF₆", "lengths_Å": {"W61–F62": 1.84}, "bonded_neighbours_Å": {"W61": "F67 1.84, F66 1.84, F65 1.84, F62 1.84, F63 1.84, F64 1.84", "F62": "W61 1.84"}, "bader_charges_e": {"W61": 3.51, "F62": -0.58}, "homo_lumo_gap_eV": {"r²SCAN+rVV10": 5.94, "HSE06-D3(BJ)": 7.39}}, {"state": "the adsorbed complex", "is": "a minimum off the path, the lowest that was found with the gas whole, which may lie at another site", "energy_eV": -0.58, "lengths_Å": {"W61–F62": 1.85, "W61–As60": 2.83, "F66–Ga53": 2.43}, "bonded_neighbours_Å": {"Ga53": "As59 2.42, As47 2.42, As57 2.44", "As60": "Ga50 2.44, Ga54 2.44, Ga37 2.47, W61 2.83", "W61": "F62 1.85, F65 1.85, F67 1.86, F63 1.86, F66 1.93, F64 1.94, As60 2.83", "F62": "W61 1.85", "F66": "W61 1.93"}, "bader_charges_e": {"Ga53": 0.79, "As60": -0.64, "W61": 3.25, "F62": -0.61, "F66": -0.7, "sum over the atoms from the gas": -0.53}, "gap_eV": {"r²SCAN+rVV10": 1.11, "HSE06-D3(BJ)": 1.6}, "dipole_e_Å": -0.34}, {"state": "the path's start", "is": "a minimum", "energy_eV": -0.51, "lengths_Å": {"W61–As60": 2.83, "F62–Ga50": 3.51, "W61–F62": 1.86, "As60–Ga50": 2.43}, "bonded_neighbours_Å": {"Ga50": "As56 2.39, As44 2.41, As60 2.43", "As60": "Ga50 2.43, Ga54 2.43, Ga37 2.47, W61 2.83", "W61": "F63 1.86, F66 1.86, F64 1.86, F62 1.86, F65 1.92, F67 1.92, As60 2.83", "F62": "W61 1.86"}, "bader_charges_e": {"Ga50": 0.71, "As60": -0.63, "W61": 3.26, "F62": -0.62, "sum over the atoms from the gas": -0.51}, "gap_eV": {"r²SCAN+rVV10": 1.26, "HSE06-D3(BJ)": 1.74}, "dipole_e_Å": -0.43}, {"state": "intermediate 1", "is": "a minimum", "energy_eV": -0.13, "lengths_Å": {"W61–As60": 2.73, "F62–Ga50": 2.05, "W61–F62": 2.07, "As60–Ga50": 2.41}}, {"state": "the saddle", "is": "a saddle", "energy_eV": 0.11, "lengths_Å": {"W61–As60": 2.61, "F62–Ga50": 1.82, "W61–F62": 2.88, "As60–Ga50": 2.49}, "angles_deg": {"F62–W61–As60": 65, "Ga50–As60–W61": 94, "W61–F62–Ga50": 102, "As60–Ga50–F62": 85}, "imaginary_wavenumber_per_cm": 89, "bonded_neighbours_Å": {"Ga50": "F62 1.82, As56 2.42, As44 2.45, As60 2.49", "As60": "Ga37 2.42, Ga54 2.42, Ga50 2.49, W61 2.61", "W61": "F66 1.84, F63 1.84, F67 1.85, F64 1.86, F65 1.87, As60 2.61", "F62": "Ga50 1.82"}, "bader_charges_e": {"Ga50": 1.09, "As60": -0.66, "W61": 3.04, "F62": -0.75, "sum over the atoms from the gas": -0.72}, "gap_eV": {"r²SCAN+rVV10": 0.81, "HSE06-D3(BJ)": 1.35}, "dipole_e_Å": -0.37}, {"state": "the path's end", "is": "a minimum", "energy_eV": -0.38, "lengths_Å": {"W61–As60": 2.52, "F62–Ga50": 1.77, "W61–F62": 4.38, "As60–Ga50": 2.62}, "bonded_neighbours_Å": {"Ga50": "F62 1.77, As56 2.42, As44 2.44, As60 2.62", "As60": "Ga54 2.47, Ga37 2.49, Ga50 2.62, W61 2.52", "W61": "F66 1.83, F64 1.84, F63 1.87, F67 1.89, F65 1.91, As60 2.52", "F62": "Ga50 1.77"}, "bader_charges_e": {"Ga50": 1.11, "As60": -0.77, "W61": 3.03, "F62": -0.74, "sum over the atoms from the gas": -0.84}, "gap_eV": {"r²SCAN+rVV10": 0.49, "HSE06-D3(BJ)": 0.8}, "dipole_e_Å": -0.41}]}, "structures": {"about": "Positions in Å of the reacting groups and the atoms that hold them, with the vacuum along +z. The slab is periodic in its plane, so two bonded atoms may be printed a cell apart. The minima and saddles are r²SCAN+rVV10's.", "the path's start": "Ga37 2.00 8.50 12.19; As44 4.00 4.20 12.23; Ga50 4.11 6.01 13.82; Ga54 -0.11 6.01 13.82; As56 6.02 7.28 14.49; As60 2.00 7.14 14.25; W61 2.00 8.83 16.52; F62 3.22 7.47 16.89; F63 0.83 9.70 17.67; F64 0.81 7.45 16.90; F65 0.78 9.66 15.30; F66 3.17 9.72 17.66; F67 3.22 9.67 15.29", "the saddle": "Ga37 1.99 8.61 12.16; As44 4.02 4.21 12.29; Ga50 4.14 5.80 14.15; Ga54 -0.20 5.90 13.71; As56 6.04 7.28 14.48; As60 1.96 6.97 13.94; W61 1.87 7.63 16.47; F62 3.60 5.40 15.84; F63 0.47 8.13 17.56; F64 0.93 6.02 16.40; F65 1.39 9.29 15.74; F66 2.71 6.92 17.94; F67 3.56 8.33 16.18", "the path's end": "Ga37 2.00 8.54 12.12; As44 4.00 4.24 12.24; Ga50 4.20 5.70 14.18; Ga54 -0.18 6.00 13.77; As56 6.01 7.29 14.50; As60 1.99 7.10 14.16; W61 1.96 8.59 16.19; F62 3.88 4.70 15.60; F63 1.80 9.93 17.49; F64 0.66 7.59 17.01; F65 0.63 9.66 15.33; F66 3.26 7.66 17.08; F67 3.31 9.66 15.43"}, "run_times": ["search for the step's paths with the learned potential PET-MAD and D3(BJ) (67 atoms): 2,184 s on 16 vCPUs (Intel Xeon).", "first guesses at the step's saddles with the learned potential PET-MAD and D3(BJ) (67 atoms): 137 s on 16 vCPUs (Intel Xeon).", "searches for saddles and their ends with a learned potential, and not DFT, 3 runs (67 atoms): 16 to 293 s each on one shared H100.", "turning groups about their bonds, with no energies: 2 s on 4 vCPUs (Intel Xeon).", "relaxations with a learned potential, and not DFT, 2 runs (67 atoms): 19 to 41 s each on one shared H100.", "checks of the proposed structures with the learned potential PET-MAD and D3(BJ), 2 runs (67 atoms): 16 to 218 s each on 8 vCPUs (AMD EPYC).", "r²SCAN+rVV10 relaxation in our DFT code, with the learned potential PET-MAD choosing the steps, 8 runs (60 to 67 atoms): 102 to 707 s each on 16 vCPUs (AMD EPYC, AMD EPYC 9755, Intel Xeon).", "r²SCAN+rVV10 single point in our DFT code, with a search for lower electronic states, 12 runs (60 to 67 atoms): 208 to 1,049 s each on 16 vCPUs (AMD EPYC, AMD EPYC 9755, Intel Xeon).", "r²SCAN+rVV10 relaxation of a molecule in our DFT code, with the learned potential PET-MAD choosing the steps (7 atoms): 19 s on 8 vCPUs (AMD EPYC).", "r²SCAN+rVV10 single point of a molecule in our DFT code, with a search for lower electronic states (7 atoms): 31 s on 8 vCPUs (AMD EPYC).", "r²SCAN+rVV10 search for saddles and their ends in our DFT code, with the learned potential PET-MAD choosing the steps (67 atoms): 5,860 s on 16 vCPUs (Intel Xeon).", "search for the lowest product with the learned potential PET-MAD and D3(BJ) (67 atoms): 254 s on 16 vCPUs (AMD EPYC).", "rev-vdW-DF2 single point of a molecule in our DFT code, with a search for lower electronic states (7 atoms): 14 s on 8 vCPUs (AMD EPYC).", "RPBE single point of a molecule in our DFT code, with a search for lower electronic states (7 atoms): 11 s on 8 vCPUs (AMD EPYC).", "HSE06-D3(BJ) single point of a molecule in our DFT code, with a search for lower electronic states (7 atoms): 12 s on one H200.", "rev-vdW-DF2 single point in our DFT code, with a search for lower electronic states (60 atoms): 122 s on 16 vCPUs (AMD EPYC).", "RPBE single point in our DFT code, with a search for lower electronic states (60 atoms): 104 s on 16 vCPUs (Intel Xeon 6975P-C).", "HSE06-D3(BJ) single point in our DFT code, with a search for lower electronic states (60 atoms): 28 s on one H100.", "rev-vdW-DF2 single points on 4 structures in our DFT code, with a search for lower electronic states (67 atoms): 1,450 s on 16 vCPUs (AMD EPYC 9755).", "RPBE single points on 4 structures in our DFT code, with a search for lower electronic states (67 atoms): 1,022 s on 16 vCPUs (AMD EPYC 9755).", "HSE06-D3(BJ) single points on 4 structures in our DFT code, with a search for lower electronic states (67 atoms): 7,234 s on 16 vCPUs (AMD EPYC 9755).", "r²SCAN+rVV10 force constants by finite differences in our DFT code, 5 runs (60 to 67 atoms): 809 to 5,138 s each on 16 vCPUs (AMD EPYC 9755, Intel Xeon).", "r²SCAN+rVV10 force constants by finite differences in our DFT code (7 atoms): 131 s on 8 vCPUs (AMD EPYC).", "search for paths from the adsorbed complex with the learned potential PET-MAD and D3(BJ) (67 atoms): 1,456 s on 8 vCPUs (AMD EPYC 9755).", "r²SCAN+rVV10 search for a saddle in our DFT code, with the learned potential PET-MAD choosing the steps (67 atoms): 544 s on 16 vCPUs (AMD EPYC 9755)."]}